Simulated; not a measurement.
{"formula": "Rb2NaZrCl6", "space_group": "Fm-3m", "property": "effective masses", "method": {"name": "r²SCAN+rVV10 without spin–orbit coupling or phonons, as the bare bands' conductivity masses, averaged over each edge's carriers at 300 K", "program": "The DFT code and BoltzTraP2 26.3.1", "known_error": "We have no test on magnets or on bands as narrow as its holes', whose masses depend strongly on the functional, and whose real carriers often hop as small polarons."}, "notes": ["The distance to the next band is the least at one k-point, among the states within 0.1 eV of the edge.", "The masses are averaged over magnetic domains.", "A density-of-states mass is that of one band with both spins which would hold as many carriers.", "The moments are held in their order, which a real crystal may have lost at 300 K. Another order, even of nearly the same energy, can halve or double a heavy mass.", "Coordinates of k are in the reciprocal axes of the conventional cell.", "The remaining notes are on the crystal's structure and ground state.", "Without a U, the gap in r²SCAN+rVV10 of a compound with moments on an open d shell can be several times too narrow.", "r²SCAN+rVV10 can choose the wrong magnetic order, or give one to a crystal that really has none."], "caution": "Some of these results are doubtful; see the notes after them.", "structure": {"cell": {"a": 10.385}, "sites": [["Rb", "8c", 0.25, 0.25, 0.25], ["Na", "4a", 0, 0, 0], ["Zr", "4b", 0.5, 0.5, 0.5], ["Cl", "24e", 0.2562, 0, 0]], "relaxed_in": "r²SCAN+rVV10", "starting_structure": "a calculated one from the Alexandria database"}, "values": {"electron_mass_mₑ": 2.5, "electron_density_of_states_mass_mₑ": 2.4, "effective_density_of_conduction_states_at_300_K_per_cm3": 9.1e+19, "conduction_bottom_at": "Γ", "distance_to_the_next_conduction_band_of_its_spin_eV": 0.0, "distance_to_the_conduction_bottom_of_the_other_spin_eV": 0.39, "hole_mass_mₑ": 6.9, "hole_density_of_states_mass_mₑ": 8.4, "effective_density_of_valence_states_at_300_K_per_cm3": 6.1e+20, "valence_top_at": "near k = (0.91, 0.5, 0.06)", "distance_to_the_next_valence_band_of_its_spin_eV": "over 3", "distance_to_the_valence_top_of_the_other_spin_eV": "over 3"}, "ground_state": {"method": "r²SCAN+rVV10", "program": "dft", "energy_above_hull_meV_per_atom": 37, "magnetic_order": "ferromagnetic", "kind_of_order_is_decided_in_this_method": false}, "notes_on_the_results": {"notes": ["Two bands of one spin meet at the conduction bottom, to within 5 meV.", "Holes, whose edge lies at a point near k = (0.91, 0.5, 0.06): 6.86 mₑ in all directions. Their density-of-states mass, that of one band with both spins which would hold as many carriers as all their valleys do, is 8.37 mₑ. At the edge's own wavevector, the next band of its spin lies 4.35 eV lower. Among the states within 0.1 eV of the edge, that vertical distance falls to about 3.99 eV. The other spin's edge lies about 4.06 eV lower.", "The gap of these bands, 0.39 eV, is well under HSE06's, 1.43, so their edges may be other states than the real ones, or have other shapes.", "The remaining notes are on the crystal's structure and ground state.", "The magnetic order is undecided, since the lowest states are too close to rank with confidence.", "A distortion to a lower symmetry strains the crystal by up to 2.1% and shifts atoms by up to 0.04 Å, which is averaged out in the structure that is given."]}, "run_times": {"this_property": ["r²SCAN+rVV10 single point with band energies, 5 runs (10 atoms, 5×5×5 k-mesh, spin-polarised): from 11 s (bands at 194 k-points) to 31 s (bands at 320 k-points) on 16 vCPUs, summing to 95 s.", "r²SCAN+rVV10 single point with band energies (10 atoms, 5×5×5 k-mesh, bands at 1 k-point, spin-polarised): 28 s on 4 vCPUs (Intel Xeon).", "BoltzTraP2, band interpolation and Boltzmann transport (10 atoms, 5 bands, 248 irreducible k-points): 5 s on 4 vCPUs (AMD EPYC).", "Together these used 28 vCPU-minutes."]}}